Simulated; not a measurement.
{"formula": "Co4Sb3As", "space_group": "Pmm2", "property": "relaxed structure and formation energy", "method": {"name": "r²SCAN", "program": "dft", "known_error": "On magnetic metals in our tests, it missed measured formation enthalpies by 0.08 eV per atom and volumes by 2% on average. Its competing phases and elements may have used any of our builds. Put on one zero, their energies agreed within 0.13 meV per atom in nine of ten, but about one magnetic run in fifty ended in another state."}, "notes": ["A learned potential took the relaxation's first steps, and DFT finished it. No distortion of lower symmetry was looked for, except any that an order of spins or orbitals brings, so the crystal may be unstable against one.", "The values with spin–orbit coupling rest on a further run, with no atom moved and the spins started along c. All the others leave it out.", "The hull is built from a list of measured and predicted phases of these elements, in the same method. Most of those were relaxed by a learned potential and then loosely by DFT, which in a few left the potential's cell as it was.", "In our tests the cohesive energies of 22 transition metals missed by 0.4 eV per atom on average, and a compound carries its elements' errors in proportion.", "The states at the Fermi level are averaged over about 0.1 eV.", "A label such as Co1 counts that element's sites, in the structure's order.", "Our list of phases has no other structure of this formula, so none was compared.", "r²SCAN puts the magnetic metals Cr, Fe and Co too low in energy beside many of their compounds, so one that has been made can seem unstable, most of all where that element is among its competing phases. In our tests, the formation energies of CoSb, Co₂P, Zr₂Co, HfCo₂, FeGe, FeSi and Cr₃Si lay about 0.1 to 0.2 eV per atom above measured ones, but those of Pt's alloys with Cr or Fe (CrPt₃, FePt, FePt₃ and Fe₃Pt) lay about as far below.", "r²SCAN can give a metal moments that are too large, or that the real one lacks, and can choose the wrong order."], "structure": {"cell": {"a": 3.805, "b": 5.131, "c": 6.545}, "sites": [["Co", "2g", 0, 0.2599, 0], ["Co", "2h", 0.5, 0.2546, 0.477], ["Sb", "1a", 0, 0, 0.3252], ["Sb", "1b", 0, 0.5, 0.6538], ["Sb", "1c", 0.5, 0, 0.8219], ["As", "1d", 0.5, 0.5, 0.1589]], "relaxed_in": "r²SCAN", "before_relaxation": {"source": "a calculated one from the Open Quantum Materials Database", "space_group": "Pmm2", "cell": {"a": 3.803, "b": 5.175, "c": 6.56}, "sites": [["Co", "2g", 0, 0.2603, 0], ["Co", "2h", 0.5, 0.2545, 0.4762], ["Sb", "1a", 0, 0, 0.3228], ["Sb", "1b", 0, 0.5, 0.6554], ["Sb", "1c", 0.5, 0, 0.8239], ["As", "1d", 0.5, 0.5, 0.1556]]}}, "values": {"formation_energy_eV_per_atom": -0.034, "energy_above_hull_meV_per_atom": 93, "cohesive_energy_eV_per_atom": 3.71, "band_gap_eV": 0.0, "states_at_fermi_level_per_eV_per_atom": 0.49, "unenhanced_sommerfeld_coefficient_mJ_per_K2_per_mol_of_atoms": 1.14, "density_g_per_cm3": 8.78, "volume_Å3_per_atom": 15.97, "magnetic_order": "antiferromagnetic", "kind_of_order_is_decided_in_this_method": true, "net_moment_μB_per_formula_unit": 0.0, "formation_energy_with_spin_orbit_eV_per_atom": -0.031, "band_gap_with_spin_orbit_eV": 0.0, "states_at_fermi_level_with_spin_orbit_per_eV_per_atom": 0.49, "dimensions_of_bonding": 3, "is_polar": true, "nearest_neighbours_Å": {"Co–As": 2.43, "Co–Co": 2.46, "Co–Sb": 2.51}, "neighbours": {"Co1": "2 Co at 2.46 and 2.67 Å, 2 As at 2.49 Å and 4 Sb (1 at 2.51, 1 at 2.58 and 2 at 2.60 Å)", "Co2": "1 As at 2.43 Å, 5 Sb (2 at 2.51, 2 at 2.56 and 1 at 2.61 Å) and 2 Co at 2.52 and 2.61 Å", "Sb1": "6 Co at 2.51 Å [distorted trigonal prism]", "Sb2": "6 Co (4 at 2.56 and 2 at 2.58 Å)", "Sb3": "6 Co (4 at 2.60 and 2 at 2.61 Å)", "As": "6 Co (2 at 2.43 and 4 at 2.49 Å)"}, "shortest_distances_of_other_pairs_Å": {"Sb–Sb": 3.35}, "lowest_mixture_of_other_formulas": [{"formula": "CoSbAs", "space_group": "P2_1/c", "share_of_atoms": 0.375, "formation_energy_eV_per_atom": -0.212, "structure_is_by_analogy": true}, {"formula": "CoSb3", "space_group": "Im-3", "share_of_atoms": 0.333, "formation_energy_eV_per_atom": -0.142, "structure_is_from": "the Materials Project"}, {"formula": "Co", "share_of_atoms": 0.292}], "energy_above_that_mixture_meV_per_atom": 93}, "notes_on_the_results": {"notes": ["The formation energy is relative to ferromagnetic fcc Co (lower in r²SCAN than its usual form), rhombohedral Sb and black As (not its usual form)."]}, "run_times": {"relaxation_and_ground_state": ["The learned potential PET-OMat, first guess at the structure, which DFT may not use (8 atoms): 15 s on 4 vCPUs (Intel Xeon).", "r²SCAN single point, 12 runs (8 atoms): from 12 s (360 k-points, light settings) to 49 s (360 k-points, spin-polarised, light settings) on 4 vCPUs, summing to 4.5 min.", "r²SCAN single point, 31 runs (spin-polarised): from 13 s (8 atoms, 360 k-points, light settings) to 42 s (16 atoms, 180 k-points, light settings) on 16 vCPUs (AMD EPYC), summing to 13 min.", "r²SCAN relaxation, 3 runs: from 11 s (8 atoms, 280 k-points, 5 steps) to 40 s (16 atoms, 160 k-points, spin-polarised, 5 steps) on 16 vCPUs (AMD EPYC), summing to 63 s.", "r²SCAN single point with band energies (16 atoms, 360 k-points, bands at 166 k-points, spin-polarised): 1.7 min on 16 vCPUs (AMD EPYC).", "r²SCAN single point with density of states (16 atoms, 90 k-points, 720-point k-mesh for the density of states, spin-polarised): 70 s on 16 vCPUs (Intel Xeon).", "r²SCAN+SOC single point with density of states (16 atoms, 90 k-points, 720-point k-mesh for the density of states): 76 s on 16 vCPUs (AMD EPYC).", "Together these used 5.2 vCPU-hours."]}}